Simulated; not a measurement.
{"formula": "V5W2Fe", "space_group": "I4/mmm", "property": "electric field gradients and quadrupole couplings", "method": {"name": "r²SCAN", "program": "dft", "known_error": "In our tests on 74 crystals, none a known magnet or with a U, 83 quadrupole couplings lay typically 10% from the measured ones, but small ones can be far off, and in four salts with nearly degenerate d orbitals Fe's Mössbauer splittings were mostly 1.6 to 3 times too large."}, "notes": ["The gradients are for atoms at rest. Vzz is the tensor's principal value of largest size. A coupling is the size of eQVzz/h, for the isotope's tabulated quadrupole moment Q (Stone, IAEA, INDC(NDS)-0833, 2021). A site's number counts its element's sites in the structure's order.", "Spin–orbit coupling is left out, which can move the gradients at and beside W. In our tests it moved some heavy elements' by next to nothing, and Bi's in Bi₂Se₃ by over half.", "We haven't compared a gradient at W with measurement, so the known error doesn't cover it.", "The gradients are those of the magnetic state, whose order, uneven filling of the orbitals or slight distortion can give a site a gradient or an asymmetry that the structure's symmetry forbids. Where it makes a site's atoms differ, the largest is given. An NQR line leaves out the hyperfine field of that order, which would split it.", "The remaining notes are on the crystal's structure and ground state.", "r²SCAN puts the magnetic metals Cr, Fe and Co too low in energy beside many of their compounds, so one that has been made can seem unstable, most of all where that element is among its competing phases.", "r²SCAN can give a metal moments that are too large, or that the real one lacks, and can choose the wrong order."], "caution": "Some of these results are doubtful; see the notes after them.", "structure": {"cell": {"a": 4.271, "c": 12.04}, "sites": [["V", "2a", 0, 0, 0], ["V", "8g", 0, 0.5, 0.1224], ["W", "4e", 0, 0, 0.2478], ["Fe", "2b", 0, 0, 0.5]], "relaxed_in": "r²SCAN", "starting_structure": "a calculated one from the Alexandria database"}, "values": {"sites": {"V1": {"Vzz_1e21_V_per_m2": -3.81, "asymmetry": 0.0, "Vzz_axis": "along c", "isotope": "51V", "quadrupole_coupling_size_MHz": 4.8, "highest_NQR_line_MHz": 1.03}, "V2": {"Vzz_1e21_V_per_m2": -0.21, "asymmetry": 0.58, "Vzz_axis": "at right angles to c", "isotope": "51V", "quadrupole_coupling_size_MHz": 0.268, "highest_NQR_line_MHz": 0.055}, "W": {"Vzz_1e21_V_per_m2": 9.36, "asymmetry": 0.0}, "Fe": {"Vzz_1e21_V_per_m2": 1.05, "asymmetry": 0.0}}}, "ground_state": {"method": "r²SCAN", "program": "dft", "energy_above_hull_meV_per_atom": 37, "magnetic_order": "antiferromagnetic"}, "notes_on_the_results": {"notes": ["By Löwdin's projections, V1's d orbitals hold 4.04 electrons, and dxy + dx²−y² − (dxz + dyz)/2 − dz² is −0.03, with z along the axis of Vzz; V2's d orbitals hold 3.97 electrons, and dxy + dx²−y² − (dxz + dyz)/2 − dz² is −0.08, with z along the axis of Vzz. These counts move charge from anions to cations, so they compare only between sites with like neighbours, and to about 0.03 electron. A positive imbalance makes Vzz more positive, but uneven p orbitals, which aren't counted, often outweigh it.", "At W and Fe, a coarser mesh of k-points may change the gradient by up to a quarter, or by 0.04 × 10²¹ V/m² where it is small."]}, "run_times": {"this_property": ["r²SCAN single point with electric field gradients, 2 runs (16 atoms, spin-polarised): 26 s (384 k-points) and 48 s (864 k-points) on 16 vCPUs (AMD EPYC).", "r²SCAN single point (16 atoms, 432 k-points, spin-polarised): 32 s on 16 vCPUs (AMD EPYC).", "Together these used 28 vCPU-minutes."]}}